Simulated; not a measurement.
{"reaction": "Zr(nBu)(NMe2)3 → ZrH(NMe2)3 + C4H8", "what": "β-Hydride elimination from nBu in butyltris(dimethylamido)zirconium, in the gas", "ligands": {"nBu": "butyl", "NMe2": "dimethylamido"}, "about": "Each species is calculated as one uncharged molecule in vacuum, in its lowest form found, whatever its form in a real solid, liquid or vapour. Molecules are chosen to fill series, and some have never been made.", "series": ["β-Hydride elimination from nBu in M(nBu)(NMe2)3, in the gas", "β-Hydride elimination from X in Zr(NMe2)3X, in the gas"], "method": {"program": "The DFT code, in Gaussian basis sets, with all electrons and scalar relativity (X2C).", "structures": "Shapes, conformers and spins were searched with the learned potential OrbMol-v2. The lowest few of each spin were then relaxed in PBE0-D3(BJ), which also gave the harmonic vibrations. That used x2c-TZVPPall on C and H, and the energies' basis on other atoms.", "energies": "Single points on those structures, each with a search for lower electronic states, in x2c-TZVPPall (quadruple zeta from K on) with added diffuse functions, and with no counterpoise correction. Open shells are unrestricted, and so is a singlet where that lowers it. Each species has the spin that is lowest in ωB97M-V, which is the main method. ωB97M(2) is a double hybrid.", "CCSD(T)": "On restricted Hartree–Fock orbitals, in x2c-TZVPPall, plus MP2's change on going to x2c-QZVPPall with added diffuse functions. Hf to Hg instead have cc-pwCVTZ-PP and cc-pwCVQZ-PP, with core potentials. The valence is correlated, with any shells just under it, and the rest is frozen. It isn't extrapolated to a complete basis.", "thermal_terms": "An ideal gas at 1 bar, of rigid rotors with PBE0-D3(BJ)'s unscaled harmonic vibrations. The entropy of modes under about 100 cm⁻¹ is damped by Grimme's formula. Only one conformer counts, so entropies and free energies of floppy molecules are rough. All the methods share these terms, and the spin–orbit shift.", "charges_and_bond_orders": "Intrinsic charges and spin populations come from the DFT code's own form of intrinsic atomic orbitals, and bond orders are Wiberg–Mayer indices in similar orbitals.", "spin_orbit_coupling": "Its shift is that of self-consistent two-component PBE0, in a triple-zeta basis with spin–orbit core potentials on heavy atoms. A light degenerate radical has its first-order lowering instead, and a free F, Cl or Br atom has its hydride's shift plus that lowering (an atom's from the DFT code's built-in PBE atom)."}, "check_against_measurements": "This kind of step is unchecked, as the check had no such case. On 16 measured enthalpies of reductive elimination (of H2, CH4, SiH4 or a halogen, mostly from groups 13 and 14), ωB97M-V is off by a mean of 11 kJ/mol (3.7%), and passes the marks that were set beforehand.", "check_of_the_search": "Of 139 random reactions that were searched again, with 2.5 times the effort and other random starts, 0 of 263 species and 2 of 32 saddles came out over 4 kJ/mol lower. The largest fall in a barrier was 41 kJ/mol (13%). The reaction enthalpies moved by a mean of 0.1 kJ/mol (0.04%). That leaves out 1 whose repeat hadn't ended.", "products_less_reactants": {"enthalpy_at_298_K_kJ_per_mol": {"ωB97M-V": 108.0, "PBE0-D3(BJ)": 120.6, "r²SCAN-D4": 111.9, "ωB97M(2)": 109.5, "CCSD(T)": 108.4}, "agreement": "The 5 values agree on its sign. They span 13 kJ/mol, or 12% of ωB97M-V's.", "its_parts_kJ_per_mol": {"ωB97M-V electronic energy": 123.5, "spin–orbit shift": 0.0, "PBE0-D3(BJ) zero-point energy": -15.2, "heating to 298 K": -0.3}, "PBE0-D3(BJ)_entropy_at_298_K_J_per_mol_K": 170, "ωB97M-V_Gibbs_energy_at_1_bar_kJ_per_mol": {"298 K": 57, "500 K": 20, "700 K": -18}, "D3(BJ)_dispersion's_part_of_PBE0's_value_kJ_per_mol": 21.9}, "barrier": {"path": "One step, in the reactant's spin, in which a hydrogen moves from the ligand's β carbon to the centre, through a four-membered ring. No other mechanism was searched, and one may be faster.", "search": "It's the lowest found in 48 tries with the learned potential OrbMol-v2, refined in PBE0-D3(BJ). Only the potential's own saddle, which lies close by, was followed downhill to both sides.", "check_against_measurements": "This reaction counts as unchecked, as the check had too few cases like it. A check on 9 measured activation energies (of β-hydride elimination from alkyls of B, Al and Ga, and of the decay of SiH4, Si2H6 and GeH4) missed its marks, as only 5 gave a saddle in PBE0. With ωB97M-V added for such saddles, 9 of the same cases give one, and ωB97M-V is off by a mean of 10 kJ/mol (6.3%), and most on Si2H6, whose saddle lies under its products. Its changes between like molecules are 83% off, and too few are clear for a verdict.", "from_the_separate_reactants_to_the_saddle_without_tunnelling": {"enthalpy_at_298_K_kJ_per_mol": {"ωB97M-V": 125.1, "PBE0-D3(BJ)": 126.2, "r²SCAN-D4": 119.3, "ωB97M(2)": 127.5, "CCSD(T)": 126.4}, "agreement": "The 5 values agree on its sign. They span 8 kJ/mol, or 7% of ωB97M-V's.", "its_parts_kJ_per_mol": {"ωB97M-V electronic energy": 138.7, "spin–orbit shift": 0.0, "PBE0-D3(BJ) zero-point energy": -12.0, "heating to 298 K": -1.6}, "PBE0-D3(BJ)_entropy_at_298_K_J_per_mol_K": -14, "ωB97M-V_Gibbs_energy_at_1_bar_kJ_per_mol": {"298 K": 129, "500 K": 131, "700 K": 133}, "D3(BJ)_dispersion's_part_of_PBE0's_value_kJ_per_mol": -4.7}, "saddle_in_PBE0-D3(BJ)": {"imaginary_wavenumber_cm⁻¹": 272, "breaking": [{"bond": "C–H", "length_Å": 1.84, "order": 0.22}, {"bond": "Zr–C", "length_Å": 2.591, "order": 0.27}], "forming": [{"bond": "Zr–H", "length_Å": 1.916, "order": 0.56}], "moving_hydrogen's_intrinsic_charge_e": -0.26, "centre's_intrinsic_charge_e": 1.28, "atoms_Å": "Zr 0.000 0.000 0.000; C -3.233 2.094 0.202; C -3.429 1.057 -0.886; C -2.179 0.621 -1.597; C -1.111 1.437 -1.847; H -4.185 2.334 0.678; H -2.820 3.024 -0.192; H -2.548 1.727 0.970; H -3.928 0.177 -0.478; H -4.093 1.461 -1.662; H -2.313 -0.243 -2.240; H -1.795 -0.609 -0.284; H -1.044 2.417 -1.391; H -0.417 1.212 -2.646; C 1.129 -1.313 -2.276; N 1.534 -0.338 -1.300; C 2.819 0.242 -1.556; H 1.053 -0.895 -3.291; H 1.814 -2.172 -2.318; H 0.137 -1.724 -2.025; H 2.857 0.753 -2.531; H 3.616 -0.516 -1.559; H 3.067 0.976 -0.786; C -0.065 1.581 2.729; N 0.195 1.558 1.316; C 0.699 2.817 0.833; H 0.837 1.835 3.306; H -0.411 0.606 3.073; H -0.834 2.325 2.991; H 0.955 2.761 -0.231; H 1.612 3.122 1.365; H -0.033 3.632 0.950; C 1.128 -2.663 1.176; N 0.101 -1.654 1.232; C -0.956 -2.051 2.126; H 0.734 -3.633 0.833; H 1.930 -2.365 0.499; H 1.574 -2.836 2.168; H -1.748 -1.300 2.159; H -1.420 -3.001 1.817; H -0.584 -2.190 3.153"}}, "rates": {"method": "Transition-state theory for this one path, with no tunnelling or recrossing. It's capped where the step or its reverse would outrun the collisions of hard spheres 5 Å across. It's the forward rate alone, in the high-pressure limit, so a small molecule at a reactor's pressure can be far slower, and a surface far faster. The rates aren't checked against measurements, and an error of 10 kJ/mol changes one 8-fold at 300 °C. The methods share their entropies, whose error can be tenfold too, and isn't in the spread.", "200 °C": {"log10_of_the_rate_per_s": {"ωB97M-V": -1.5, "PBE0-D3(BJ)": -1.6, "r²SCAN-D4": -0.8, "ωB97M(2)": -1.7, "CCSD(T)": -1.6}, "spread_across_methods_in_powers_of_ten": 0.9, "in_ωB97M-V": {"set_by": "the saddle", "ΔH_kJ_per_mol": 125, "log10_of_the_prefactor_of_exp(−ΔH/RT)_per_s": 12.3}}, "300 °C": {"log10_of_the_rate_per_s": {"ωB97M-V": 1.0, "PBE0-D3(BJ)": 1.0, "r²SCAN-D4": 1.6, "ωB97M(2)": 0.8, "CCSD(T)": 0.9}, "spread_across_methods_in_powers_of_ten": 0.7, "in_ωB97M-V": {"set_by": "the saddle", "ΔH_kJ_per_mol": 125, "log10_of_the_prefactor_of_exp(−ΔH/RT)_per_s": 12.4}}, "400 °C": {"log10_of_the_rate_per_s": {"ωB97M-V": 2.8, "PBE0-D3(BJ)": 2.7, "r²SCAN-D4": 3.3, "ωB97M(2)": 2.6, "CCSD(T)": 2.7}, "spread_across_methods_in_powers_of_ten": 0.6, "in_ωB97M-V": {"set_by": "the saddle", "ΔH_kJ_per_mol": 125, "log10_of_the_prefactor_of_exp(−ΔH/RT)_per_s": 12.5}}}, "species": [{"species": "Zr(nBu)(NMe2)3", "name": "butyltris(dimethylamido)zirconium", "formula": "C10H27N3Zr", "spin": "singlet", "starts_relaxed": {"by the learned potential": 60, "by DFT, until clearly higher": 2}, "in_PBE0-D3(BJ)": {"bonds_to_the_centre": [{"ligand": "nBu", "count": 1, "distances_Å": {"Zr–C": 2.271}, "bond_order": 0.77, "relaxed_force_constant_N_per_m": 157, "ligand's_intrinsic_charge_e": -0.44}, {"ligand": "NMe2", "count": 3, "distances_Å": {"Zr–N": 2.036}, "bond_order": 1.0, "relaxed_force_constant_N_per_m": 288, "ligand's_intrinsic_charge_e": -0.3}], "angles_degrees": {"C–Zr–N": [104, 106, 107], "N–Zr–N": [113]}, "centre's_charge_e": {"intrinsic": 1.35, "Bader": 2.32}, "dipole_moment_D": 1.47, "highest_filled_level_eV": -5.87, "orbital_gap_eV": 5.56, "zero_point_energy_kJ_per_mol": 956.1, "entropy_at_298_K_J_per_mol_K": 648, "strongest_harmonic_infrared_bands_[cm⁻¹,km/mol]": [[979, 351], [1219, 140], [1292, 163], [2967, 583], [3005, 260]], "atoms_Å": "Zr 0.000 0.000 0.000; C -4.981 0.979 0.376; C -3.554 1.141 -0.115; C -3.111 0.026 -1.051; C -1.670 0.171 -1.530; H -5.277 1.795 1.039; H -5.101 0.043 0.928; H -5.684 0.957 -0.460; H -3.446 2.100 -0.634; H -2.870 1.195 0.741; H -3.812 -0.002 -1.897; H -3.243 -0.935 -0.538; H -1.551 1.133 -2.052; H -1.453 -0.594 -2.291; C 1.824 -1.085 -2.023; N 1.700 0.032 -1.119; C 2.778 0.973 -1.243; H 1.839 -0.765 -3.075; H 2.739 -1.668 -1.839; H 0.977 -1.775 -1.915; H 2.842 1.391 -2.258; H 3.751 0.510 -1.022; H 2.645 1.804 -0.546; C -0.499 1.767 2.618; N -0.166 1.614 1.230; C -0.054 2.876 0.539; H 0.261 2.350 3.158; H -0.572 0.793 3.107; H -1.460 2.285 2.753; H 0.172 2.723 -0.525; H 0.749 3.504 0.951; H -0.988 3.453 0.583; C 0.420 -3.017 0.971; N -0.297 -1.771 0.962; C -1.494 -1.810 1.766; H -0.193 -3.844 0.584; H 1.319 -2.949 0.355; H 0.736 -3.296 1.986; H -2.027 -0.851 1.728; H -2.200 -2.577 1.420; H -1.274 -2.013 2.825"}}, {"species": "ZrH(NMe2)3", "name": "tris(dimethylamido)hydridozirconium", "formula": "C6H19N3Zr", "spin": "singlet", "starts_relaxed": {"by the learned potential": 32, "by DFT, until clearly higher": 1}, "in_PBE0-D3(BJ)": {"bonds_to_the_centre": [{"ligand": "H", "count": 1, "distances_Å": {"Zr–H": 1.895}, "bond_order": 0.79, "relaxed_force_constant_N_per_m": 138, "ligand's_intrinsic_charge_e": -0.39}, {"ligand": "NMe2", "count": 3, "distances_Å": {"Zr–N": 2.027}, "bond_order": 1.02, "relaxed_force_constant_N_per_m": 295, "ligand's_intrinsic_charge_e": -0.29}], "angles_degrees": {"H–Zr–N": [106], "N–Zr–N": [112]}, "centre's_charge_e": {"intrinsic": 1.26, "Bader": 2.29}, "dipole_moment_D": 2.25, "highest_filled_level_eV": -6.14, "orbital_gap_eV": 5.85, "zero_point_energy_kJ_per_mol": 655.4, "entropy_at_298_K_J_per_mol_K": 526, "strongest_harmonic_infrared_bands_[cm⁻¹,km/mol]": [[569, 270], [977, 373], [1570, 390], [2975, 400], [3013, 220]], "atoms_Å": "Zr 0.000 0.000 0.000; H -0.863 1.528 0.715; C 2.307 0.730 -2.099; N 0.935 0.617 -1.690; C 0.005 1.064 -2.700; H 2.513 0.130 -2.997; H 2.577 1.770 -2.335; H 2.974 0.381 -1.309; H 0.076 0.467 -3.621; H -1.031 0.986 -2.342; H 0.164 2.116 -2.969; C 1.421 -1.821 2.222; N 1.306 -0.637 1.416; C 2.342 0.332 1.683; H 1.364 -1.590 3.295; H 2.378 -2.335 2.051; H 0.622 -2.526 1.987; H 2.207 1.232 1.068; H 3.345 -0.063 1.465; H 2.333 0.666 2.729; C -1.991 -1.968 -1.564; N -1.457 -1.359 -0.378; C -2.120 -1.797 0.829; H -3.058 -1.741 -1.695; H -1.894 -3.063 -1.536; H -1.461 -1.614 -2.451; H -1.702 -1.291 1.711; H -3.193 -1.565 0.816; H -2.011 -2.878 0.992"}}, {"species": "C4H8", "name": "1-butene", "formula": "C4H8", "smiles": "C=CCC", "spin": "singlet"}], "run_times": ["search over shapes, conformers and spins, with the learned potential OrbMol-v2, 3 runs (12 to 41 atoms): 36 to 968 s each on 4 vCPUs (AMD EPYC).", "PBE0-D3(BJ) relaxations and vibrations, in the DFT code, 2 runs (29 to 41 atoms): 137 to 746 s each on 16 vCPUs (AMD EPYC).", "single points in four functionals, with PBE0's charges and bond orders, in the DFT code, 3 runs (29 to 41 atoms): 167 to 447 s each on 16 vCPUs (AMD EPYC).", "PBE0-D3(BJ) relaxations and vibrations, in the DFT code (12 atoms): 38 s on 4 vCPUs (AMD EPYC).", "single points in four functionals, with PBE0's charges and bond orders, in the DFT code (12 atoms): 33 s on 4 vCPUs (AMD EPYC).", "PBE0 single points without and with spin–orbit coupling, in the DFT code, 2 runs (41 atoms): 31 to 51 s each on 16 vCPUs (AMD EPYC).", "CCSD(T) in a triple-zeta basis, and MP2 in a quadruple-zeta one, in the DFT code, 3 runs (29 to 41 atoms): 46 to 114 s each on one H200.", "PBE0 single points without and with spin–orbit coupling, in the DFT code (29 atoms): 17 s on 8 vCPUs (AMD EPYC).", "PBE0 single points without and with spin–orbit coupling, in the DFT code (12 atoms): 5 s on 4 vCPUs (AMD EPYC).", "CCSD(T) in a triple-zeta basis, and MP2 in a quadruple-zeta one, in the DFT code (12 atoms): 26 s on 8 vCPUs (AMD EPYC).", "search for the saddle point, with the learned potential OrbMol-v2 (41 atoms): 2,565 s on 4 vCPUs (AMD EPYC).", "PBE0-D3(BJ) saddle search and vibrations, in the DFT code (41 atoms): 410 s on 16 vCPUs (AMD EPYC)."]}